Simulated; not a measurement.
{"formula": "Hf5ZrN6", "space_group": "C2/m", "property": "electric field gradients and quadrupole couplings", "method": {"name": "r²SCAN", "program": "dft", "known_error": "In our tests on 74 crystals, 83 quadrupole couplings of various elements lay typically 10% from the measured ones, and within 25% four times in five, though small ones can be far off."}, "notes": ["The gradients are for atoms at rest. Vzz is the tensor's principal value of largest size. A coupling is the size of eQVzz/h, for the isotope's tabulated quadrupole moment Q (Stone, IAEA, INDC(NDS)-0833, 2021). A site's number counts its element's sites in the structure's order.", "Spin–orbit coupling is left out, which can move the gradients at and beside Hf. In our tests it moved some heavy elements' by next to nothing, and Bi's in Bi₂Se₃ by over half."], "caution": "Some of these results are doubtful; see the notes after them.", "structure": {"cell": {"a": 5.557, "b": 9.625, "c": 5.554, "beta": 109.46}, "sites": [["Hf", "2a", 0, 0, 0], ["Hf", "4g", 0, 0.3347, 0], ["Hf", "4h", 0, 0.1659, 0.5], ["Zr", "2d", 0, 0.5, 0.5], ["N", "4i", 0.2449, 0, 0.7536], ["N", "8j", 0.2456, 0.1699, 0.246]], "relaxed_in": "r²SCAN", "starting_structure": "a calculated one from the Alexandria database"}, "values": {"sites": {"Hf1": {"Vzz_1e21_V_per_m2": -7.17, "asymmetry": 0.25, "isotope": "177Hf", "quadrupole_coupling_size_MHz": 584, "highest_NQR_line_MHz": 124}, "Hf2": {"Vzz_1e21_V_per_m2": 3.48, "asymmetry": 0.0, "isotope": "177Hf", "quadrupole_coupling_size_MHz": 283, "highest_NQR_line_MHz": 60.7}, "Hf3": {"Vzz_1e21_V_per_m2": -1.03, "asymmetry": 0.26, "isotope": "177Hf", "quadrupole_coupling_size_MHz": 84.1, "highest_NQR_line_MHz": 17.9}, "Zr": {"Vzz_1e21_V_per_m2": -0.32, "asymmetry": 0.09, "isotope": "91Zr", "quadrupole_coupling_size_MHz": 1.34, "highest_NQR_line_MHz": 0.402}, "N1": {"Vzz_1e21_V_per_m2": 0.16, "asymmetry": 0.15, "Vzz_axis": "at 90° to its shortest bond (to Hf)", "isotope": "14N", "quadrupole_coupling_size_MHz": 0.078, "highest_NQR_line_MHz": 0.062}, "N2": {"Vzz_1e21_V_per_m2": -0.18, "asymmetry": 0.85, "Vzz_axis": "at 16° to its shortest bond (to Hf)", "isotope": "14N", "quadrupole_coupling_size_MHz": 0.089, "highest_NQR_line_MHz": 0.086}}}, "ground_state": {"method": "r²SCAN", "program": "dft", "energy_above_hull_meV_per_atom": 41, "magnetic_order": "none"}, "notes_on_the_results": {"notes": ["At N1, a coarser mesh of k-points changes the gradient by 13%.", "At N2, a coarser mesh of k-points changes the gradient by 7%.", "By Löwdin's projections, N1's p orbital along the axis of Vzz holds 1.42 electrons, and the two across it 1.42 each on average; N2's p orbital along the axis of Vzz holds 1.42 electrons, and the two across it 1.42 each on average. These counts move charge from anions to cations, so they compare only between sites with like neighbours, and to about 0.03 electron. In our tests an imbalance of under 0.2 electron followed the gradient poorly.", "At Hf1, Hf2, Hf3 and Zr, a coarser mesh of k-points may change the gradient by up to a quarter, or by 0.04 × 10²¹ V/m² where it is small.", "Where the asymmetry is near 1, Vzz's sign and axis say little."]}, "run_times": {"this_property": ["r²SCAN single point with electric field gradients, 2 runs (12 atoms): 10 s (600 k-points) and 18 s (1,584 k-points) on 16 vCPUs (AMD EPYC).", "r²SCAN single point (12 atoms, 600 k-points): 22 s on 16 vCPUs (AMD EPYC).", "Together these used 13 vCPU-minutes."]}}